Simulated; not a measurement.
{"formula": "GdYO2(OH)2", "space_group": "Pm", "property": "band gap", "method": {"name": "HSE06, without phonons or spin–orbit coupling", "program": "dft", "known_error": "In our tests on crystals other than halides to which it gave 4 to 6 eV, HSE06 missed 14 measured band gaps by 0.4 eV on average, nearly always too narrow, and 28 edges of absorption by as much, either way."}, "notes": ["Whether the gap is direct is judged in the zone of the magnetic cell, which is twice as large as the crystal's primitive cell and folds its bands.", "HSE06 with spin–orbit coupling isn't set up here for magnets.", "The remaining notes are on the crystal's structure and ground state.", "r²SCAN can choose the wrong magnetic order, or give one to a crystal that really has none."], "structure": {"cell": {"a": 4.323, "b": 3.674, "c": 6.025, "beta": 108.84}, "sites": [["Gd", "1a", 0, 0, 0], ["Y", "1b", 0.3354, 0.5, 0.621], ["O", "1a", 0.4221, 0, 0.3767], ["O", "1a", 0.4301, 0, 0.8554], ["O", "1b", 0.8997, 0.5, 0.7577], ["O", "1b", 0.9186, 0.5, 0.2537], ["H", "1a", 0.6519, 0, 0.3964], ["H", "1b", 0.6922, 0.5, 0.2444]], "relaxed_in": "r²SCAN", "starting_structure": "a calculated one from the Open Quantum Materials Database"}, "values": {"band_gap_eV": 5.63, "gap_type": "indirect", "least_direct_gap_eV": 5.7, "band_gap_with_spin_orbit_eV": null}, "ground_state": {"method": "r²SCAN", "program": "dft", "energy_above_hull_meV_per_atom": 1, "band_gap_eV": 4.53, "magnetic_order": "antiferromagnetic"}, "run_times": {"this_property": ["HSE06 single point with band energies (16 atoms, 36 k-points, bands at 5 k-points, spin-polarised): 25 s on 16 vCPUs (AMD EPYC)."]}}